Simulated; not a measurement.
{"formula": "Y4Mg3Cu", "space_group": "P4/mmm", "property": "plasma frequency and Fermi velocity", "method": {"name": "r²SCAN", "program": "The DFT code and BoltzTraP2 26.3.1", "known_error": "In our tests on 28 metals, its plasma frequencies missed the measured ones by 13% in the median and were mostly too high, most of all in the magnets Fe and FeSn, at 1.7 and 2.6 times the measured."}, "notes": ["BoltzTraP2 interpolated the bands from 255 irreducible k-points. The sums over the Fermi surface are at 300 K, without spin–orbit coupling. The plasma frequency is Drude's, unscreened. All electrons are taken to have one mean free path λ, which isn't calculated. Correlations that make electrons heavier are left out.", "These are the figures of the magnetic order that is given, and can change much with that order."], "caution": "The crystal's structure or ground state is in some doubt; see the notes after the results.", "structure": {"cell": {"a": 3.639, "c": 15.637}, "sites": [["Y", "2g", 0, 0, 0.1308], ["Y", "2g", 0, 0, 0.3952], ["Mg", "1c", 0.5, 0.5, 0], ["Mg", "2h", 0.5, 0.5, 0.2599], ["Cu", "1d", 0.5, 0.5, 0.5]], "relaxed_in": "r²SCAN", "starting_structure": "a calculated one from the Alexandria database"}, "values": {"plasma_frequency_eV": 2.98, "rms_fermi_velocity_1e5_m_per_s": 3.5, "resistivity_times_mean_free_path_1e-16_ohm_m2": 20.9, "lowest_plasma_frequency_eV": 2.95, "highest_plasma_frequency_eV": 3.04, "resistivity_times_mean_free_path_along_best_axis_1e-16_ohm_m2": 19.3, "resistivity_times_mean_free_path_along_worst_axis_1e-16_ohm_m2": 21.8}, "ground_state": {"method": "r²SCAN", "program": "dft", "energy_above_hull_meV_per_atom": 23, "magnetic_order": "antiferromagnetic", "kind_of_order_is_decided_in_this_method": false}, "notes_on_the_results": {"notes": ["The plasma frequency is 2.95 eV in the ab plane and 3.04 along c, with a root mean square of 2.98. On their own k-mesh, these sums have 0.72 states per eV and atom at the Fermi level.", "The resistivity times λ is 21.8 × 10⁻¹⁶ Ω m² in the ab plane and 19.3 along c, with a harmonic mean of 20.9.", "The remaining notes are on the crystal's structure and ground state.", "The magnetic order is undecided, since the lowest states are too close to rank with confidence. Only some starts reach its moments, and DFT often gives such a metal moments that the real one lacks, so this one's may not be real."]}, "run_times": {"this_property": ["r²SCAN single point with band energies, 5 runs (8 atoms, 484 k-points, spin-polarised): from 23 s (bands at 45 k-points) to 39 s (bands at 320 k-points) on 16 vCPUs (AMD EPYC), summing to 2.5 min.", "BoltzTraP2, band interpolation and Boltzmann transport, 3 runs (8 atoms): from 5 s (16 bands, 45 irreducible k-points) to 8 s (18 bands, 255 irreducible k-points) on 4 vCPUs (AMD EPYC), summing to 18 s.", "Together these used 42 vCPU-minutes."]}}